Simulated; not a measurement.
{"formula": "TbRhSn", "space_group": "P-62m", "property": "optical response and colour of a metal", "method": {"name": "r²SCAN", "program": "our DFT code", "known_error": "In our tests on 21 metals, its reflectance near 633 nm missed the measured one by 4 percentage points in the median, but by 19 to 28 in copper, TiN and AuAl₂, and in an earlier test by 38 in VN."}, "notes": ["The spectrum is that of independent particles, without local fields or spin–orbit coupling. The free electrons' damping isn't calculated, but taken as 0.1 eV. The transitions between bands are smeared by 0.1 eV, and their lifetimes, which would smooth peaks and dips, are left out.", "A reflectance is a flat surface's at normal incidence, and the colour is that of its mirror reflection in daylight. They and ε are means over polarisations. The film is free-standing and has that mean ε, and the sunlight is AM1.5G. The sphere is far smaller than the wavelength, and a value for a range is a mean over photon energy. The dip is the lowest clear local minimum from 390 to 750 nm, and its place is only rough.", "The 4f electrons of Tb are held in the core, so every transition from or to them is missing.", "The lowest plasmon is taken as the first energy at which ε₁ rises through zero with an ε₂ under 2, or under 5 if that zero is sharp. The strongest peak of energy loss can lie far higher. Over 8 eV ε₁ often grazes zero, so the plasmon can be many eV wide, and another zero could have counted. Its energy hasn't been tested against measurement.", "The remaining notes are on the crystal's structure and ground state.", "Tb is calculated as trivalent, with its 4f electrons held in the core, so their moment and levels are left out. Its PAW file is pslibrary's, regenerated with an added f projector that was set by agreement with VASP.", "The ground state's values with spin–orbit coupling are our DFT code's without it, plus the changes that VASP finds in r²SCAN, since our DFT code can't add it with our PAW files that hold 4f electrons in the core."], "caution": "The crystal's structure or ground state is in some doubt; see the notes after the results.", "structure": {"cell": {"a": 7.524, "c": 3.852}, "sites": [["Tb", "3f", 0.4072, 0, 0], ["Rh", "1a", 0, 0, 0], ["Rh", "2d", "1/3", "2/3", 0.5], ["Sn", "3g", 0.7399, 0, 0.5]], "relaxed_in": "r²SCAN", "starting_structure": "a calculated one from the Materials Project"}, "values": {"unscreened_plasma_energy_of_free_electrons_eV": 3.41, "least_unscreened_plasma_energy_over_polarisations_eV": 2.77, "polarisation_of_plasmon_and_onset": "along c", "lowest_plasmon_eV": 14.77, "interband_onset_eV": null, "reflectance_percent": {"450 nm": 48, "550 nm": 48, "633 nm": 47, "650 nm": 46}, "permittivity_at_633_nm": {"ε1": 10, "ε2": 18}, "dip_in_reflectance": {"wavelength_nm": 690, "reflectance_percent": 45}, "interband_ε2": {"0.5 eV": 36, "0.75 eV": 17, "1 eV": 18, "1.25 eV": 16, "1.5 eV": 20, "2 eV": 18, "3 eV": 14, "5 eV": 9.1}, "colour_CIELAB": {"L*": 75, "a*": -2, "b*": 1, "C*": 2}, "sunlight_absorbed_by_an_opaque_piece_percent": 50, "daylight_through_a_10_nm_film_percent": 23, "width_of_hyperbolic_range_eV": 0.0, "absorption_of_a_small_sphere_in_water_um2_per_um3": {"400 to 700 nm": 12, "700 to 1350 nm": 5.9}, "mean_interband_ε2_from_800_to_2500_nm": 19}, "ground_state": {"method": "r²SCAN", "program": "our DFT code", "energy_above_hull_meV_per_atom": 0, "magnetic_order_without_4f_moments": "none"}, "notes_on_the_results": {"notes": ["The free electrons' plasma energy is 3.41 eV (2.8 across c and 4.4 along c). The plasmon is given for light polarised along c, where the crystal conducts best. That polarisation's ε₁ first rises through zero at 1.26 eV, but with an ε₂ of 20 that is too damped to count as a plasmon. The lowest zero that is sharp, or has little loss, is the plasmon at 14.77 eV.", "Up to 8 eV, the mean ε₂ of the transitions between bands has a local peak of 21 at 2.4 eV. For light polarised along c, the ε₂ of the transitions between bands is already over 1 at 0.3 eV, the lowest energy that is looked at, so no onset is given. A clear window, in which it stays under 1 just above the plasmon, is looked for only where the plasmon lies under 5 eV.", "At 633 nm, depending on the polarisation, it reflects 45% across c and 51% along c, a contrast of 6 points.", "The absorption of a small sphere of it in water has no strong, clear peak between 0.5 and 5 eV, but rises to 59 μm² per μm³ by 5 eV. The sphere's plasmon needs ε₁ near −3.5 and a small ε₂.", "From 3.54 eV to 3.99 eV, ε₁ is negative for one polarisation and positive for another, and that is the widest of several such stretches. But to count as hyperbolic it has to be larger in size than ε₂ in both, and no such range is 0.05 eV wide. Within that stretch it comes nearest at 3.76 eV, where ε is −1.3 + 13i across c and 1.1 + 12i along c.", "The remaining notes are on the crystal's structure and ground state.", "Learned potentials relaxed some other structures of this formula and put them higher, and DFT didn't calculate them, so one may still be lower."]}, "run_times": {"this_property": ["Our DFT code, r²SCAN single point with independent-particle optics (9 atoms, 396 k-points, 85 empty bands): 51 min on 4 vCPUs (AMD EPYC)."]}}